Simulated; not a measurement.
{"series": "Rh on Si's site in different crystals, at a charge of 0, as a scatterer of heat", "what_changes": "the host, in order of its own conductivity", "about": "These values are gathered from the members' own records, and the series may have further members that aren't given here. A pair of members is compared in the methods that have both. The methods disagree on it if two put it in opposite orders, each by more than any stated margin, and it's otherwise too close to tell if one is within that margin. Signs are counted likewise. A percentage is null where the mean size is within the margin. Agreement between methods doesn't show that they're right.", "quantities": [{"quantity": "the thermal resistivity that 1e20 defects per cm³ add at 300 K, in m K/kW", "methods_and_checks": ["Each value is from VASP's force constants in that method, our T-matrix for one defect, and phono3py's Boltzmann equation, with our own sum over the three lowest branches. HSE06 and PBEsol take part of their force constants from r²SCAN, so the three aren't independent. Scattering by free carriers is left out, and for dopants that give them the measured added resistivity is typically four times r²SCAN's. For other impurities r²SCAN's is typically off by a factor of 1.6, either way. Both missed our pass mark of 1.5. Defects nearly always lower the conductivity, so the tally of signs says little here."], "members": [{"member": "ordered SiGe", "note": "It's rough in r²SCAN and PBEsol, for a reason that its own record gives.", "r²SCAN": 25.1, "PBEsol": 24.9}, {"member": "Si", "note": "It's rough in r²SCAN and PBEsol, for a reason that its own record gives.", "r²SCAN": 15.9, "PBEsol": 16.4}], "agreement": {"PBEsol against r²SCAN": {"on_each_member's_sign": {"agree": 2, "disagree": 0}, "on_each_pair's_order": {"agree": 1, "disagree": 0}, "mean_difference": 0.15, "mean_absolute_difference_as_percent_of_the_mean_size": 1.7, "mean_absolute_difference_in_changes_between_members_as_percent_of_their_mean_size": 7.6}}}, {"quantity": "the fall in the conductivity, as a mean over directions, at 300 K with 1e20 defects per cm³, in per cent", "methods_and_checks": ["Each value is from VASP's force constants in that method, our T-matrix for one defect, and phono3py's Boltzmann equation, with our own sum over the three lowest branches. HSE06 and PBEsol take part of their force constants from r²SCAN, so the three aren't independent. Scattering by free carriers is left out, and for dopants that give them the measured added resistivity is typically four times r²SCAN's. For other impurities r²SCAN's is typically off by a factor of 1.6, either way. Both missed our pass mark of 1.5. Defects nearly always lower the conductivity, so the tally of signs says little here."], "members": [{"member": "ordered SiGe", "note": "It's rough in r²SCAN and PBEsol, for a reason that its own record gives.", "r²SCAN": 76.2, "PBEsol": 72.8}, {"member": "Si", "note": "It's rough in r²SCAN and PBEsol, for a reason that its own record gives.", "r²SCAN": 71.6, "PBEsol": 67.7}], "agreement": {"margin": 1.0, "PBEsol against r²SCAN": {"on_each_member's_sign": {"agree": 2, "disagree": 0}, "on_each_pair's_order": {"agree": 1, "disagree": 0}, "mean_difference": -3.65, "mean_absolute_difference_as_percent_of_the_mean_size": 4.9, "mean_absolute_difference_in_changes_between_members_as_percent_of_their_mean_size": 10.9}}}, {"quantity": "the guest's mean stiffness against being moved alone, as a change in per cent from that of the atom that it replaces", "methods_and_checks": ["Each value is from VASP's force constants in that method, our T-matrix for one defect, and phono3py's Boltzmann equation, with our own sum over the three lowest branches. HSE06 and PBEsol take part of their force constants from r²SCAN, so the three aren't independent. Scattering by free carriers is left out, and for dopants that give them the measured added resistivity is typically four times r²SCAN's. For other impurities r²SCAN's is typically off by a factor of 1.6, either way. Both missed our pass mark of 1.5."], "members": [{"member": "ordered SiGe", "note": "It's rough in r²SCAN and PBEsol, for a reason that its own record gives.", "r²SCAN": 6.0, "PBEsol": 13.0}, {"member": "Si", "note": "It's rough in r²SCAN and PBEsol, for a reason that its own record gives.", "r²SCAN": 5.0, "PBEsol": 10.0}], "agreement": {"margin": 2.0, "PBEsol against r²SCAN": {"on_each_member's_sign": {"agree": 2, "disagree": 0}, "on_each_pair's_order": {"agree": 0, "disagree": 0, "too_close_to_tell": 1}, "mean_difference": 6.0, "mean_absolute_difference_as_percent_of_the_mean_size": 109.1, "mean_absolute_difference_in_changes_between_members_as_percent_of_their_mean_size": null}}}]}